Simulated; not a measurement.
{"formula": "UTe2Cl2", "space_group": "C2/m", "property": "Bader charges", "method": {"name": "r²SCAN+rVV10, with Bader's analysis of the density", "program": "our DFT code", "known_error": "In our tests on over 100 crystals, our DFT code's and VASP's mean charges of an element differed by 0.01 e in the median, and by about 0.3 e at most, in perchlorates, where our DFT code's match a calculation with all the electrons."}, "notes": ["A Bader charge is not an oxidation state: in a salt it's usually smaller, and in an alloy it also counts how the atoms share the space.", "Our own script averages the atoms' charges, and gives any maximum of the density on a bond between two like atoms of a non-metal or metalloid to those atoms.", "The values leave out spin–orbit coupling.", "The remaining notes are on the crystal's structure and ground state.", "A partly filled 5f shell has several states in r²SCAN, and a calculation can end in one that is up to 0.1 eV per atom above the lowest, with another gap and another ranking of the magnetic orders.", "The ground state's moments on uranium are the spins alone, without the orbital moments that spin–orbit coupling brings. The real moments on uranium, and their order, may be quite different, or they may vanish.", "r²SCAN puts the filled 5f levels of uranium too high and the empty ones too low, so the real gap may be much wider than r²SCAN's, as it was by 1.5 to 2 eV in our tests of three dioxides.", "r²SCAN+rVV10 can choose the wrong magnetic order, or give one to a crystal that really has none."], "caution": "The crystal's structure or ground state is in some doubt; see the notes after the results.", "structure": {"cell": {"a": 7.054, "b": 13.586, "c": 7.265, "beta": 113.97}, "sites": [["U", "4g", 0, 0.1552, 0], ["Te", "4i", 0.1369, 0, 0.3592], ["Te", "4i", 0.3686, 0, 0.1384], ["Cl", "8j", 0.2086, 0.2171, 0.7617]], "relaxed_in": "r²SCAN+rVV10", "starting_structure": "a calculated one from the Alexandria database"}, "values": {"mean_charges_e": {"U": 2.04, "Te": -0.35, "Cl": -0.67}, "mean_basin_volumes_Å3": {"U": 20.2, "Te": 38.5, "Cl": 30.4}}, "ground_state": {"method": "r²SCAN+rVV10", "program": "our DFT code", "energy_above_hull_meV_per_atom": 54, "magnetic_order": "antiferromagnetic"}, "notes_on_the_results": {"notes": ["The remaining notes are on the crystal's structure and ground state.", "Against the structure on which the magnetic orders were first compared, the lowest one's relaxation strains the crystal by up to 3.7% and shifts atoms by up to 0.09 Å."]}, "run_times": {"this_property": ["Our DFT code, r²SCAN+rVV10 single point with Bader charges (20 atoms, 192 k-points, spin-polarised): 6.1 min on 16 vCPUs (Intel Xeon)."]}}